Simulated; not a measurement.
{"title": "Next cycle's ligand exchange, on β-Si₃N₄(0001) with 6.0 NH₂ and 6.0 NH per nm²: first GaMe₃ binds at N–H and loses Me as CH₄; then NH₃ replaces the grafted group's Me with NH₂, releasing CH₄ (twice); and in this step SiH₂I₂ binds at the grafted group's N–H and loses I as HI", "sort": "next cycle's ligand exchange", "process": "Steps of this sort occur in a precursor's half-cycle of atomic layer deposition. These molecules and this surface are one of many combinations that were calculated for comparison, and need not be a working process.", "equation": "Ga–N–H* + SiH₂I₂ → Ga–N–SiH₂I* + HI", "notation": "A star marks what is bound to the surface. The atoms before a grafted atom count the surface's hydrogens that its ligands have taken, and it may be bonded to more. Me is methyl.", "surface": "β-Si₃N₄(0001) with 6.0 NH₂ and 6.0 NH per nm², carrying the product of N–H* + GaMe₃ → N–GaMe₂* + CH₄, and then of N–GaMe₂* + NH₃ → N–GaMe(NH₂)* + CH₄, and then of N–GaMe(NH₂)* + NH₃ → N–Ga(NH₂)₂* + CH₄. Its Ga atom is bonded to one N and one NH₂ of the face's own", "molecules": ["GaMe₃, trimethylgallium (TMGa)", "NH₃, ammonia", "SiH₂I₂, diiodosilane", "HI, hydrogen iodide"], "series": [{"series": "on β-Si₃N₄(0001) with 6.0 NH₂ and 6.0 NH per nm²: first GaMe₃ binds at N–H and loses Me as CH₄; then NH₃ replaces the grafted group's Me with NH₂, releasing CH₄ (twice); and in this step SiH₂L₂ binds at the grafted group's N–H and loses L as HL", "what_changes": "the ligand L", "here": "I"}, {"series": "on β-Si₃N₄(0001) with 6.0 NH₂ and 6.0 NH per nm², at a grafted M–NH₂: SiH₂I₂ binds at N–H and loses I as HI", "what_changes": "the hydroxide or amide that is grafted beneath", "here": "Ga(NH₂)₂"}], "method": {"slab": "The slab was cut from the bulk crystal, with five atomic planes. Its lowest layers are held at the bulk's places, and their cut bonds are capped with H. Its top was annealed with the learned potential PET-MAD-S 1.6, and r²SCAN+rVV10 then chose among several forms. The cell has r²SCAN+rVV10's own lattice constants. The crystal's own narrow channels run straight through the slab, to its held back. For this record DFT relaxed all but the 60 held atoms of the slab's 165 (GaSi₄₅N₇₁H₄₈), in a periodic cell of 13.16 by 13.16 Å at 120° (1.50 nm²) that is 25 Å high. Any DFT that went into making the slab beforehand, as for its lattice constants, was done in our DFT code, another plane-wave PAW code.", "dft": "Plane-wave PAW DFT in VASP 6.6.1, with a cutoff of 500 eV, the Γ point alone, Gaussian smearing of 0.01 eV and a dipole correction. Each gas is one molecule in a box, at the same cutoff. The PAW datasets are VASP's Ga_d, H_GW, I, N_GW_new and Si, whose projectors are applied in real space on slabs. Structures were converged on r²SCAN+rVV10's own forces, to 0.03 eV/Å unless a doubt says otherwise, by our optimiser, in which a learned potential only chooses the next point. Each energy is then a single point from a fresh start, with its total moment held at a whole number. Where a closed shell on a slab had orbitals that polarise easily, or a narrow gap, a start with opposed moments was tried too, and a triplet if that won, if the gap was narrow or, in r²SCAN+rVV10, if one atom had filled and empty levels close together. A molecule with a small gap was tried at other total moments. Other methods began from r²SCAN+rVV10's moments, and on a slab kept an open shell's total. The lowest state is given, and that search can miss a lower one. The values in HSE06-D3(BJ), rev-vdW-DF2 and RPBE are such single points on r²SCAN+rVV10's structures, and not those methods' own minima or saddles. RPBE has no dispersion term, so can put a state that dispersion binds, as it does a large adsorbed molecule, far too high. The values on a finer k-mesh are single points on the same structures. Short launches in RPBE start each run, seed its spins, and print the charges of r²SCAN+rVV10's orbitals, which they then hold still. Their energies and forces, of which VASP can warn, aren't used.", "search": "Paths were searched with the potential PET-MAD (PET-MAD-S 1.6, learned from r²SCAN without spin), with D3(BJ) added. From 14 choices of reacting atoms it relaxed 224 poses with the bonds half made, tried to climb from 34 of them to saddles, and drove the bonds from 20 other starts, and found 18 paths, repeats included. The choices were of these sorts: at an NH₂ bonded to one Ga, with that group's own hydrogen; at an NH₂ bonded to one Ga, with the proton brought to an NH₂ bonded to one Si; at an NH₂ bonded to one Ga, with the proton brought to an NH bonded to two Si; at an NH₂ bonded to one Ga, with the proton brought to an NH₂ bonded to one Ga. A second learned potential made 184 further searches for saddles and relaxed 200 poses of the adsorbed gas. 6 of the lowest paths were then tried in DFT. Each saddle has a negative curvature in DFT, and was followed down on both sides. A lower path, or another reaction altogether, may exist. Any barrier between the gas and the path's start wasn't searched for in DFT.", "zero_point_terms": "They are harmonic, from the vibrations of 13 atoms at and around the reacting bonds, with all the others held. Each is for r²SCAN+rVV10's own states, and needn't suit a method whose value is between others. DFT's are from central differences of 0.03 Å, which soften the turning of an X–H, so that a free H₂'s or HF's reads up to about 200i cm⁻¹. "}, "known_errors": ["This sort of step missed our check against measurements. Against 4 measured apparent activation energies, of silanes with silica's OH and of water with Al–CH₃, with zero-point terms added, r²SCAN+rVV10 was off by 0.27 eV on average (31% of their mean size), and too low in 2. On the same structures the error was 0.26 eV (30%) in HSE06-D3(BJ), 0.28 eV (33%) in rev-vdW-DF2, 0.48 eV (56%) in RPBE. Of 5 differences over 0.3 eV between those cases, r²SCAN+rVV10 had the right sign in 3, and was off by 0.45 eV (55%) on average. One reference was measured in supercritical CO₂, and one is our slope through two measured rates. No barrier of a metal precursor, or on a nitride, was checked. As a rough test of energies, one molecule's ligand exchanges in r²SCAN+rVV10 released this share of a whole cycle's measured heat, which includes the film's condensation: 72% for Al₂O₃. These checks, and any counts of repeated searches, are from calculations in our DFT code, another code. On our DFT code's structures for 81 cases, VASP's barriers and energies differed from that code's by a mean 0.016 eV in r²SCAN+rVV10 (1.4% of their mean size), by 0.009 eV or less in HSE06-D3(BJ) and RPBE (under 1%), and by 0.031 eV in rev-vdW-DF2 (3%). In the 38 quickest of 64 cases that were repeated whole, r²SCAN+rVV10's values differed by a median 0.013 eV (1%). But three of those searches ended with another path or site, and had values up to fourfold, or 1.5 eV, apart.", "In 97 random steps of this kind, searched with one potential, a second search with twice the tries found a path more than 0.1 eV lower, or one with no barrier, in 16, where barriers averaged 0.9 eV. Three slower ones hadn't ended, and neither search can find a mechanism that wasn't among its routes.", "In our DFT code, a finer k-mesh moved barriers and reaction energies by under 0.01 eV on average (under 1%), and by 0.17 eV at most.", "Energies are electronic ones, extrapolated to no smearing, with no zero-point, thermal or entropy terms and no spin–orbit coupling. They hold for this slab and coverage, and the slab's size wasn't varied for this case."], "doubts": ["Some of these results are doubtful; see the notes after them."], "reacting_bonds": {"site_and_mechanism": "at an NH₂ bonded to one Ga, with the proton brought to an NH₂ bonded to one Si (as the search began, since a pair that it drew together doesn't meet on the path)", "bonds_to_form": ["Si166–N162"], "bonds_to_break": ["N162–H164", "Si166–I169"], "pairs_that_the_search_drew_together": ["H164–I169", "H164–N141"]}, "outcome": "Three saddles were found on the path. The path's largest rise is from intermediate 2 to the products apart.", "values": [{"quantity": "barrier", "definition": "The energy of saddle 1 less that of the adsorbed complex. It's the path's largest rise from a minimum to a later saddle. The path itself starts 1.42 eV above the latter, and no barrier between those two was calculated.", "eV": null}, {"quantity": "saddle's energy from the gas", "definition": "The energy of saddle 1 less that of the reactants apart. It's negative where the saddle lies below the gas's level.", "eV": {"r²SCAN+rVV10": -0.22, "HSE06-D3(BJ)": -0.33, "rev-vdW-DF2": -0.19, "RPBE": 0.32, "r²SCAN+rVV10 on a finer k-mesh": -0.22}, "agreement": "The slab's 3 methods with dispersion agree on the sign, and span 0.14 eV, or 64% of r²SCAN+rVV10's value. RPBE, without dispersion, has the opposite sign to r²SCAN+rVV10.", "zero_point_term_to_add_eV": {"r²SCAN+rVV10": 0.01}}, {"quantity": "reverse barrier, out of an earlier well", "definition": "The energy of saddle 1 less that of intermediate 2. It's the largest such rise on the way back from the path's end. Intermediate 2 comes before the step's own change is complete, and from the path's end back to it the largest rise is only 0.23 eV in r²SCAN+rVV10.", "eV": {"r²SCAN+rVV10": 1.46, "HSE06-D3(BJ)": 1.53, "rev-vdW-DF2": 1.36, "RPBE": 1.04}, "zero_point_term_to_add_eV": {"r²SCAN+rVV10": -0.04}}, {"quantity": "largest rise", "definition": "Each method's own largest rise from one state to a later one, between the reactants and the products, among the states that it calculated. In r²SCAN+rVV10 it's from intermediate 2 to the products apart.", "eV": null}, {"quantity": "adsorption energy"}, {"quantity": "reaction energy", "definition": "The energy of the products apart less that of the reactants apart. It's negative where the step releases energy. The surface after was relaxed from this path's end, and may not be in its lowest form.", "eV": {"r²SCAN+rVV10": -0.17, "HSE06-D3(BJ)": -0.19, "rev-vdW-DF2": -0.15, "RPBE": 0.24, "r²SCAN+rVV10 on a finer k-mesh": -0.17}, "agreement": "The slab's 3 methods with dispersion agree on the sign, and span 0.04 eV, or 24% of r²SCAN+rVV10's value. RPBE, without dispersion, has the opposite sign to r²SCAN+rVV10.", "zero_point_term_to_add_eV": {"r²SCAN+rVV10": -0.13}}, {"quantity": "reaction energy to the lowest product found", "definition": "The same equation's energy, to the lowest product of a separate search over sites and conformers, which a learned potential proposed and DFT relaxed. No path to that product was calculated. This case's series take this value. Its route or site, before it relaxed: at an NH₂ bonded to one Ga, with the proton brought to an NH₂ bonded to one Si. In it N140 is bonded to H146, H144 and Si88; N158 is bonded to H161, Si166 and Ga157; Si166 is bonded to H167, H168, N158 and I169.", "eV": {"r²SCAN+rVV10": -0.35, "HSE06-D3(BJ)": -0.4, "rev-vdW-DF2": -0.31, "RPBE": 0.12, "r²SCAN+rVV10 on a finer k-mesh": -0.34}, "agreement": "The slab's 3 methods with dispersion agree on the sign, and span 0.09 eV, or 26% of r²SCAN+rVV10's value. RPBE, without dispersion, has the opposite sign to r²SCAN+rVV10."}, {"quantity": "reaction energy before anything leaves", "definition": "The energy of the path's end less that of the reactants apart. At the path's end the acid is a salt, with its proton on N141, 3.4 Å from the halide.", "eV": {"r²SCAN+rVV10": -1.65, "HSE06-D3(BJ)": -1.85, "rev-vdW-DF2": -1.52, "RPBE": -0.58, "r²SCAN+rVV10 on a finer k-mesh": -1.65}, "agreement": "The slab's 3 methods with dispersion agree on the sign, and span 0.33 eV, or 20% of r²SCAN+rVV10's value. RPBE, without dispersion, has the same sign as r²SCAN+rVV10.", "zero_point_term_to_add_eV": {"r²SCAN+rVV10": 0.05}}, {"quantity": "desorption energy of what leaves", "definition": "The energy of the products apart less that of the path's end. It includes the surface's relaxation afterwards, and no barrier to it was searched for. At the path's end the acid is a salt, with its proton on N141, 3.4 Å from the halide.", "eV": {"HSE06-D3(BJ)": 1.66, "rev-vdW-DF2": 1.37, "RPBE": 0.82}, "zero_point_term_to_add_eV": {"r²SCAN+rVV10": -0.19}}], "rate_constants": {"about": "log₁₀ of rates in s⁻¹ over one saddle at one site, by harmonic transition-state theory. Each takes its method's energies, and r²SCAN+rVV10's quantum vibrations of the atoms that the zero-point terms cover, with those under 50 cm⁻¹ raised to that. The spread is that of the methods with dispersion. It isn't the whole error, since tunnelling, other paths, anharmonic motion and the other atoms' entropy are left out. None is given where a barrier is too low for the theory, or from a molecule that the method binds by under 3kT. They haven't been checked against measurements, and aren't rates of growth or etching.", "tables": [{"of": "From the gas over saddle 1. It's for a free site and an ideal gas at 1 Torr, and holds while adsorbed molecules mostly desorb again. None is given where they would mostly fill the site.", "rates": [{"celsius": 400, "log10_per_second": {"r²SCAN+rVV10": 1.4, "HSE06-D3(BJ)": null, "rev-vdW-DF2": 1.2, "RPBE": -2.7}}]}, {"of": "Backwards from intermediate 2 over saddle 1.", "rates": [{"celsius": 100, "log10_per_second": {"r²SCAN+rVV10": -6.7, "HSE06-D3(BJ)": -7.6, "rev-vdW-DF2": -5.4, "RPBE": -1.1}, "spread_in_decades": 2.2}, {"celsius": 200, "log10_per_second": {"r²SCAN+rVV10": -2.5, "HSE06-D3(BJ)": -3.3, "rev-vdW-DF2": -1.5, "RPBE": 1.9}, "spread_in_decades": 1.8}, {"celsius": 300, "log10_per_second": {"r²SCAN+rVV10": 0.2, "HSE06-D3(BJ)": -0.4, "rev-vdW-DF2": 1.0, "RPBE": 3.8}, "spread_in_decades": 1.4}, {"celsius": 400, "log10_per_second": {"r²SCAN+rVV10": 2.1, "HSE06-D3(BJ)": 1.6, "rev-vdW-DF2": 2.8, "RPBE": 5.2}, "spread_in_decades": 1.2}]}]}, "notes": ["HSE06-D3(BJ)'s exact exchange is on VASP's coarser grid (PRECFOCK = Fast). "], "states": {"about": "All of these are r²SCAN+rVV10's, unless a key names another method. An atom's number is its place in the cell, and a bonded neighbour is any atom within about 1.3 times the sum of the covalent radii, which at a saddle can be a mere contact. Energies count from the surface before the step, with any arriving gas far away. An imaginary wavenumber is from DFT's curvature along a direction that the optimiser's model gave, so its size is roughly a lower limit. Stiff vibrations are the harmonic ones above 1300 cm⁻¹, of the atoms around the reacting bonds alone. A slab's gap and edges are those of the whole thin slab at its k-points, surface states and underside included, so they aren't the material's own. Where a molecule has no bound empty level, its LUMO is a state of its box. The dipole is the whole cell's, and is positive where its positive end is on top. Bader's charges are from VASP's smooth valence density, in basins that critic2 found, and in tests lay up to 0.23 e from those of our DFT code (about 6% of Si's, and 10% of H's). ", "in_order": [{"state": "the surface before the step", "is": "a minimum", "lengths_Å": {"N162–H164": 1.02, "H164–N141": 3.91}, "stiff_vibrations_per_cm": [1541, 1581, 3419, 3439, 3522, 3568], "bonded_neighbours_Å": {"N141": "H147 1.01, H145 1.02, Si89 1.73", "N162": "H165 1.02, H164 1.02, Ga157 1.91", "H164": "N162 1.02"}, "bader_charges_e": {"N141": -1.7, "N162": -1.36, "H164": 0.37}, "gap_eV": {"r²SCAN+rVV10": 3.76, "HSE06-D3(BJ)": 4.24}, "band_edges_from_the_vacuum_eV": {"r²SCAN+rVV10": {"highest_filled": -4.48, "lowest_empty": -0.73}, "HSE06-D3(BJ)": {"highest_filled": -5.1, "lowest_empty": -0.86}}, "dipole_e_Å": 0.55}, {"state": "the arriving gas", "is": "a molecule of SiH₂I₂", "lengths_Å": {"Si166–I169": 2.43}, "stiff_vibrations_per_cm": [2241, 2260], "bonded_neighbours_Å": {"I169": "Si166 2.43"}, "bader_charges_e": {"Si166": 2.34, "I169": -0.56}, "homo_lumo_gap_eV": {"r²SCAN+rVV10": 4.9, "HSE06-D3(BJ)": 5.48}}, {"state": "the adsorbed complex", "is": "a minimum off the path, the lowest that was found with the gas whole, which may lie at another site", "energy_eV": -1.67, "lengths_Å": {"Si166–I169": 2.68, "Si166–N158": 1.8, "Si166–H161": 2.32}, "stiff_vibrations_per_cm": [1548, 1576, 2269, 2328, 3389, 3446, 3531, 3568], "bonded_neighbours_Å": {"N158": "H160 1.03, H161 1.05, Si166 1.80, Ga157 2.01", "H161": "N158 1.05", "Si166": "H168 1.46, H167 1.47, N158 1.80, I169 2.68, I170 2.82", "I169": "Si166 2.68"}, "bader_charges_e": {"N158": -1.71, "H161": 0.51, "Si166": 2.49, "I169": -0.64, "sum over the atoms from the gas": -0.02}, "gap_eV": {"r²SCAN+rVV10": 4.24, "HSE06-D3(BJ)": 4.93}, "dipole_e_Å": -0.59, "other_bonds_since_the_reactants": "N158–Si166 formed"}, {"state": "the path's start", "is": "a minimum", "energy_eV": -0.26, "lengths_Å": {"Si166–N162": 3.68, "N162–H164": 1.02, "Si166–I169": 2.44, "H164–I169": 4.64, "H164–N141": 3.94}, "other_bonds_since_the_reactants": "N151–Ga157 formed"}, {"state": "saddle 1", "is": "a saddle", "energy_eV": -0.22, "lengths_Å": {"Si166–N162": 2.98, "N162–H164": 1.02, "Si166–I169": 2.46, "H164–I169": 4.09, "H164–N141": 3.98}, "angles_deg": {"H164–N162–Si166": 87, "I169–Si166–N162": 81}, "stiff_vibrations_per_cm": [1524, 1564, 2207, 2268, 3448, 3500, 3548, 3611], "bonded_neighbours_Å": {"N141": "H145 1.01, H147 1.01, Si89 1.73", "N162": "H165 1.01, H164 1.02, Ga157 1.92", "H164": "N162 1.02", "I169": "Si166 2.46"}, "bader_charges_e": {"N141": -1.66, "N162": -1.37, "H164": 0.38, "Si166": 2.32, "I169": -0.55}, "gap_eV": {"r²SCAN+rVV10": 2.66, "HSE06-D3(BJ)": 3.45}, "dipole_e_Å": 0.24, "other_bonds_since_the_reactants": "N151–Ga157 formed"}, {"state": "intermediate 1", "is": "a minimum", "energy_eV": -1.64, "lengths_Å": {"Si166–N162": 1.79, "N162–H164": 1.02, "Si166–I169": 2.74, "H164–I169": 4.21, "H164–N141": 3.04}, "other_bonds_since_the_reactants": "N151–Ga157 formed"}, {"state": "saddle 2", "is": "a saddle", "energy_eV": -1.62, "lengths_Å": {"Si166–N162": 1.79, "N162–H164": 1.02, "Si166–I169": 2.95, "H164–I169": 4.16, "H164–N141": 2.61}, "angles_deg": {"H164–N162–Si166": 111, "I169–Si166–N162": 85}, "stiff_vibrations_per_cm": [1505, 1533, 2281, 2326, 3406, 3481, 3489, 3598], "bonded_neighbours_Å": {"N141": "H147 1.01, H145 1.01, Si89 1.72", "N162": "H164 1.02, H165 1.02, Si166 1.79, Ga157 2.08", "H164": "N162 1.02", "Si166": "H168 1.46, H167 1.46, N162 1.79, I170 2.62, I169 2.95", "I169": "Si166 2.95"}, "bader_charges_e": {"N141": -1.68, "N162": -1.65, "H164": 0.47, "Si166": 2.51, "I169": -0.66}, "gap_eV": {"r²SCAN+rVV10": 4.04, "HSE06-D3(BJ)": 4.68}, "dipole_e_Å": -0.42, "other_bonds_since_the_reactants": "N151–Ga157 formed"}, {"state": "intermediate 2", "is": "a minimum", "energy_eV": -1.68, "lengths_Å": {"Si166–N162": 1.76, "N162–H164": 1.05, "Si166–I169": 3.7, "H164–I169": 4.15, "H164–N141": 1.78}, "stiff_vibrations_per_cm": [1558, 1569, 2275, 2298, 2863, 3093, 3395, 3543], "bonded_neighbours_Å": {"N141": "H147 1.01, H145 1.02, Si89 1.75", "N162": "H165 1.04, H164 1.05, Si166 1.76, Ga157 2.05", "H164": "N162 1.05", "Si166": "H167 1.47, H168 1.47, N162 1.76, I170 2.47", "I169": "none"}, "bader_charges_e": {"N141": -1.66, "N162": -1.74, "H164": 0.54, "Si166": 2.61, "I169": -0.74}, "gap_eV": {"r²SCAN+rVV10": 4.06, "HSE06-D3(BJ)": 4.54}, "dipole_e_Å": -0.35}, {"state": "saddle 3", "is": "a saddle", "energy_eV": -1.42, "lengths_Å": {"Si166–N162": 1.75, "N162–H164": 1.17, "Si166–I169": 4.01, "H164–I169": 3.34, "H164–N141": 1.44}, "angles_deg": {"H164–N162–Si166": 107, "I169–Si166–N162": 67}, "stiff_vibrations_per_cm": [1512, 1548, 1627, 2236, 2296, 3235, 3393, 3406], "bonded_neighbours_Å": {"N141": "H145 1.02, H147 1.03, Si89 1.74", "N162": "H165 1.02, H164 1.17, Si166 1.75, Ga157 2.02", "H164": "N162 1.17", "I169": "none"}, "bader_charges_e": {"N141": -1.68, "N162": -1.73, "H164": 0.51, "Si166": 2.6, "I169": -0.78}, "gap_eV": {"r²SCAN+rVV10": 3.73, "HSE06-D3(BJ)": 4.21}, "dipole_e_Å": -0.43, "other_bonds_since_the_reactants": "N151–Ga157 formed"}, {"state": "the path's end", "is": "a minimum", "energy_eV": -1.65, "lengths_Å": {"Si166–N162": 1.7, "N162–H164": 1.73, "Si166–I169": 4.53, "H164–I169": 3.39, "H164–N141": 1.06}, "bonded_neighbours_Å": {"N141": "H145 1.04, H147 1.04, H164 1.06, Si89 1.80", "N162": "H165 1.02, Si166 1.70, Ga157 1.94", "H164": "N141 1.06", "Si166": "H167 1.47, H168 1.49, N162 1.70, I170 2.50", "I169": "none"}, "bader_charges_e": {"N141": -1.63, "N162": -1.78, "H164": 0.52, "Si166": 2.61, "I169": -0.77}, "gap_eV": {"r²SCAN+rVV10": 3.91, "HSE06-D3(BJ)": 4.35}, "dipole_e_Å": -0.64, "other_bonds_since_the_reactants": "N151–Ga157 formed"}, {"state": "the surface after the step", "is": "a minimum", "lengths_Å": {"Si166–N162": 1.68}, "stiff_vibrations_per_cm": [1553, 2209, 2222, 3457, 3483, 3561], "bonded_neighbours_Å": {"N141": "H145 1.01, H147 1.02, Si89 1.73", "N162": "H165 1.02, Si166 1.68, Ga157 1.96"}, "bader_charges_e": {"N141": -1.68, "N162": -1.76, "Si166": 2.6}, "gap_eV": {"r²SCAN+rVV10": 3.84, "HSE06-D3(BJ)": 4.37}, "band_edges_from_the_vacuum_eV": {"r²SCAN+rVV10": {"highest_filled": -4.85, "lowest_empty": -1.01}, "HSE06-D3(BJ)": {"highest_filled": -5.46, "lowest_empty": -1.09}}, "dipole_e_Å": 0.25, "other_bonds_since_the_reactants": "N151–Ga157 formed"}, {"state": "the leaving gas", "is": "a molecule of HI", "lengths_Å": {"H164–I169": 1.61}, "stiff_vibrations_per_cm": [2342], "bonded_neighbours_Å": {"H164": "I169 1.61", "I169": "H164 1.61"}, "bader_charges_e": {"H164": -0.04, "I169": 0.04}, "homo_lumo_gap_eV": {"r²SCAN+rVV10": 5.61, "HSE06-D3(BJ)": 6.2}}]}, "structures": {"about": "Positions in Å of the reacting groups and the atoms that hold them, with the vacuum along +z. The slab is periodic in its plane, so two bonded atoms may be printed a cell apart. The minima and saddles are r²SCAN+rVV10's.", "the path's start": "Si89 10.50 0.23 13.00; N141 10.89 1.22 14.36; H145 11.87 1.44 14.49; H147 10.48 0.85 15.21; Ga157 11.04 -2.21 14.67; N162 10.84 -1.09 16.21; H164 10.81 -1.67 17.05; H165 11.60 -0.44 16.36; Si166 8.31 0.57 18.30; H167 8.06 -0.36 17.19; H168 7.06 0.89 19.03; I169 9.18 2.66 17.41; I170 9.83 -0.47 19.89", "saddle 1": "Si89 10.49 0.24 13.01; N141 10.86 1.23 14.37; H145 11.82 1.46 14.57; H147 10.32 1.04 15.20; Ga157 11.04 -2.25 14.66; N162 11.04 -1.22 16.28; H164 11.66 -1.71 16.92; H165 11.42 -0.29 16.21; Si166 8.99 -1.38 18.44; H167 8.79 -2.35 17.35; H168 7.90 -1.55 19.43; I169 8.69 0.96 17.77; I170 11.00 -1.83 19.76", "saddle 2": "Si89 10.48 0.25 13.00; N141 10.97 1.08 14.43; H145 11.84 1.59 14.40; H147 10.28 1.55 15.00; Ga157 10.96 -2.33 14.55; N162 10.88 -1.12 16.24; H164 11.76 -0.61 16.25; H165 10.17 -0.42 16.04; Si166 10.58 -1.87 17.85; H167 10.00 -3.21 17.84; H168 10.50 -0.97 19.00; I169 7.79 -0.95 17.46; I170 13.08 -2.55 18.23", "saddle 3": "Si89 10.48 0.23 12.97; N141 11.06 1.02 14.41; H145 11.96 1.47 14.27; H147 10.43 1.64 14.94; Ga157 11.13 -2.28 14.60; N162 11.01 -0.95 16.11; H164 11.10 -0.01 15.41; H165 10.03 -0.86 16.42; Si166 12.01 -0.64 17.51; H167 11.21 -0.28 18.69; H168 13.02 0.38 17.13; I169 9.09 2.07 17.07; I170 13.36 -2.61 18.19"}, "notes_on_the_results": {"doubts": ["The path's start lies 1.42 eV above the adsorbed complex. No path up to it was converged, so a higher saddle may lie there. Or a much easier way may start from that complex."]}, "run_times": ["search for the lowest product with the learned potential PET-MAD and D3(BJ), 4 runs (170 to 172 atoms): 854 to 1,481 s each on 16 vCPUs (AMD EPYC).", "first guesses at the step's saddles with the learned potential PET-MAD and D3(BJ), 4 runs (170 to 172 atoms): 449 to 1,197 s each on 16 vCPUs (AMD EPYC, Intel Xeon).", "relaxations with a learned potential, and not DFT, 5 runs (165 to 170 atoms): 20 to 54 s each on one shared H100.", "checks of the proposed structures with the learned potential PET-MAD and D3(BJ), 5 runs (170 to 172 atoms): 65 to 423 s each on 8 vCPUs (AMD EPYC, Intel Xeon).", "r²SCAN+rVV10 relaxation in VASP, with the learned potential PET-MAD choosing the steps, 25 runs (159 to 170 atoms): 257 to 1,292 s each on 32 vCPUs (AMD EPYC, Intel Xeon).", "r²SCAN+rVV10 single point in VASP, after a rough start in RPBE, 41 runs (159 to 170 atoms): 274 to 1,039 s each on 32 vCPUs (AMD EPYC, Intel Xeon).", "r²SCAN+rVV10 relaxation of a molecule in VASP, with the learned potential PET-MAD choosing the steps, 4 runs (2 to 13 atoms): 50 to 440 s each on 8 vCPUs (AMD EPYC).", "r²SCAN+rVV10 single point of a molecule in VASP, after a rough start in RPBE, 6 runs (2 to 13 atoms): 29 to 241 s each on 8 vCPUs (AMD EPYC, Intel Xeon).", "search for the step's paths with the learned potential PET-MAD and D3(BJ) (170 atoms): 13,843 s on 16 vCPUs (AMD EPYC).", "searches for saddles and their ends with a learned potential, and not DFT, 3 runs (170 atoms): 34 to 495 s each on one shared H100.", "turning groups about their bonds, with no energies: 4 s on 4 vCPUs (Intel Xeon).", "r²SCAN+rVV10 search for saddles and their ends in VASP, with the learned potential PET-MAD choosing the steps, 4 runs (170 atoms): 5,394 to 18,470 s each on 32 vCPUs (AMD EPYC, Intel Xeon).", "rev-vdW-DF2 single point in VASP, after a rough start in RPBE, 9 runs (165 to 170 atoms): 280 to 1,374 s each on 16 vCPUs (AMD EPYC, Intel Xeon).", "RPBE single point in VASP, after a rough start in RPBE, 9 runs (165 to 170 atoms): 235 to 675 s each on 16 vCPUs (AMD EPYC, Intel Xeon).", "HSE06-D3(BJ) single point in VASP, after a rough start in RPBE, 9 runs (165 to 170 atoms): 353 to 1,033 s each on 32 vCPUs (AMD EPYC, Intel Xeon).", "rev-vdW-DF2 single point of a molecule in VASP, after a rough start in RPBE, 2 runs (2 to 5 atoms): 24 to 62 s each on 8 vCPUs (AMD EPYC).", "RPBE single point of a molecule in VASP, after a rough start in RPBE, 2 runs (2 to 5 atoms): 14 to 41 s each on 8 vCPUs (AMD EPYC).", "HSE06-D3(BJ) single point of a molecule in VASP, after a rough start in RPBE, 2 runs (2 to 5 atoms): 18 to 32 s each on 8 vCPUs (AMD EPYC, Intel Xeon).", "r²SCAN+rVV10 force constants by finite differences in VASP, 8 runs (165 to 170 atoms): 5,210 to 20,279 s each on 32 vCPUs (AMD EPYC, Intel Xeon).", "r²SCAN+rVV10 force constants by finite differences in VASP, 2 runs (2 to 5 atoms): 291 to 1,104 s each on 8 vCPUs (AMD EPYC)."]}